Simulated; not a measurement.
{"formula": "CuSb2F12", "space_group": "P-1", "property": "Bader charges", "method": {"name": "r²SCAN+U+rVV10 (U = 3 eV on Cu), with Bader's analysis of the density", "program": "our DFT code", "known_error": "In our tests on over 100 crystals, our DFT code's and VASP's mean charges of an element differed by 0.01 e in the median, and by about 0.3 e at most, in perchlorates, where our DFT code's match a calculation with all the electrons."}, "notes": ["A Bader charge is not an oxidation state: in a salt it's usually smaller, and in an alloy it also counts how the atoms share the space.", "Our own script averages the atoms' charges, and gives any maximum of the density on a bond between two like atoms of a non-metal or metalloid to those atoms.", "The values leave out spin–orbit coupling.", "The remaining notes are on the crystal's structure and ground state.", "In our tests on five chlorides and bromides, the gap in r²SCAN with a U was up to 1.5 eV too narrow. We have tested no fluoride, whose gap may be several eV too narrow.", "r²SCAN+U+rVV10 can choose the wrong magnetic order, or give one to a crystal that really has none."], "caution": "The crystal's structure or ground state is in some doubt; see the notes after the results.", "values": {"mean_charges_e": {"Cu": 1.53, "Sb": 3.4, "F": -0.69}, "mean_basin_volumes_Å3": {"Cu": 8.7, "Sb": 8.3, "F": 13.8}}, "structure": {"cell": {"a": 4.891, "b": 5.3, "c": 8.535, "alpha": 74.37, "beta": 89.57, "gamma": 64.24}, "sites": [["Cu", "1a", 0, 0, 0], ["Sb", "2i", 0.228, 0.5115, 0.7321], ["F", "2i", 0.1921, 0.2614, 0.2828], ["F", "2i", 0.1942, 0.2487, 0.9403], ["F", "2i", 0.1958, 0.254, 0.631], ["F", "2i", 0.2735, 0.7275, 0.8727], ["F", "2i", 0.2985, 0.7457, 0.549], ["F", "2i", 0.3416, 0.7356, 0.2022]], "relaxed_in": "r²SCAN+U+rVV10 (U = 3 eV on Cu)", "starting_structure": "a guess, made by putting other elements into another crystal's structure, and relaxing or resizing it with learned potentials"}, "ground_state": {"method": "r²SCAN+U+rVV10", "program": "our DFT code", "energy_above_hull_meV_per_atom": 0, "magnetic_order": "antiferromagnetic", "kind_of_order_is_decided_in_this_method": false}, "notes_on_the_results": {"notes": ["The remaining notes are on the crystal's structure and ground state.", "The magnetic order is undecided, since the lowest states are too close to rank with confidence.", "The gap depends on the order: in r²SCAN+U+rVV10 and on the same k-points, another state, with a net moment of 1.0 μB per formula unit, has a gap that is 0.20 eV narrower."]}, "run_times": {"this_property": ["Our DFT code, r²SCAN+U+rVV10 single point with Bader charges (30 atoms, 128 k-points, spin-polarised): 70 s on 16 vCPUs (AMD EPYC)."]}}